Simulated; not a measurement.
{"formula": "TaNb2B6", "space_group": "P6/mmm", "property": "plasma frequency and Fermi velocity", "method": {"name": "r²SCAN", "program": "The DFT code and BoltzTraP2 26.3.1", "known_error": "In our tests on 28 metals, its plasma frequencies missed the measured ones by 13% in the median and were mostly too high, most of all in the magnets Fe and FeSn, at 1.7 and 2.6 times the measured."}, "notes": ["BoltzTraP2 interpolated the bands from 3310 irreducible k-points. The sums over the Fermi surface are at 300 K, without spin–orbit coupling. The plasma frequency is Drude's, unscreened. All electrons are taken to have one mean free path λ, which isn't calculated. Correlations that make electrons heavier are left out."], "structure": {"cell": {"a": 3.097, "c": 9.962}, "sites": [["Ta", "1a", 0, 0, 0], ["Nb", "2e", 0, 0, 0.332], ["B", "2d", "1/3", "2/3", 0.5], ["B", "4h", "1/3", "2/3", 0.1649]], "relaxed_in": "r²SCAN", "starting_structure": "a calculated one, made by putting other elements into a structure from the Materials Project or the Crystallography Open Database and relaxing it with the learned potential PET-OMat"}, "values": {"plasma_frequency_eV": 8.36, "rms_fermi_velocity_1e5_m_per_s": 8.73, "resistivity_times_mean_free_path_1e-16_ohm_m2": 6.47, "lowest_plasma_frequency_eV": 7.99, "highest_plasma_frequency_eV": 8.53, "resistivity_times_mean_free_path_along_best_axis_1e-16_ohm_m2": 6.12, "resistivity_times_mean_free_path_along_worst_axis_1e-16_ohm_m2": 7.31}, "ground_state": {"method": "r²SCAN", "program": "dft", "energy_above_hull_meV_per_atom": 24, "magnetic_order": "none"}, "notes_on_the_results": {"notes": ["The plasma frequency is 8.53 eV in the ab plane and 7.99 along c, with a root mean square of 8.36. On their own k-mesh, these sums have 0.32 states per eV and atom at the Fermi level.", "The resistivity times λ is 6.12 × 10⁻¹⁶ Ω m² in the ab plane and 7.31 along c, with a harmonic mean of 6.47."]}, "run_times": {"this_property": ["r²SCAN single point with band energies, 2 runs (9 atoms, 676 k-points): 7 s (bands at 81 k-points) and 10 s (bands at 192 k-points) on 4 vCPUs (AMD EPYC).", "r²SCAN single point with band energies, 8 runs (9 atoms, 676 k-points): from 5 s (bands at 320 k-points) to 13 s (bands at 1,655 k-points) on 16 vCPUs (AMD EPYC), summing to 64 s.", "BoltzTraP2, band interpolation and Boltzmann transport, 4 runs (9 atoms, 8 bands): from 15 s (81 irreducible k-points) to 29 s (1,183 irreducible k-points) on 4 vCPUs (AMD EPYC), summing to 82 s.", "BoltzTraP2, band interpolation and Boltzmann transport (9 atoms, 8 bands, 3,310 irreducible k-points): 1.7 min on 32 vCPUs (AMD EPYC).", "Together these used 79 vCPU-minutes."]}}